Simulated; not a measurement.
{"formula": "CuIn2PS2", "space_group": "I-4m2", "property": "self-trapping of a carrier as a small polaron", "of": {"carrier": "hole"}, "method": {"name": "r²SCAN supercell at one k-point, searched from several distortions in PBEsol, with the carrier's self-interaction avoided by taking its energy from an orbital of the distorted, neutral cell and its forces from a run with a twentieth of it", "program": "VASP 6.6.1, with our DFT code for the permittivities", "known_error": "In 34 cases in oxides and halides, of which only three were free holes, it agreed with measurement on whether a carrier traps itself."}, "notes": ["A starting distortion around a single atom was calculated for Cu, S and P, and for no other element.", "The remaining notes are on the crystal's structure and ground state.", "r²SCAN puts Cu's and Ag's filled d levels too high, so such a compound's gap is typically 0.6 to 1.1 eV too narrow, and can close."], "structure": {"cell": {"a": 4.039, "c": 16.707}, "sites": [["Cu", "2a", 0, 0, 0], ["In", "4e", 0, 0, 0.3409], ["P", "2c", 0, 0.5, 0.25], ["S", "4f", 0, 0.5, 0.5699]], "relaxed_in": "r²SCAN", "starting_structure": "a calculated one, made by putting other elements into a structure from the Materials Project or the Crystallography Open Database and relaxing it with the learned potential PET-OMat"}, "values": {"trapping_energy_eV": 0.0}, "ground_state": {"method": "r²SCAN", "program": "our DFT code", "energy_above_hull_meV_per_atom": 16, "magnetic_order": "none"}, "notes_on_the_results": {"notes": ["The supercell has 54 atoms, and its images lie 12.0 Å apart. In that cell, at one mean-value k-point, away from Γ, VASP relaxed six starting distortions with PBEsol, in which none bound the hole, and then the likeliest of them with r²SCAN. In r²SCAN, at that k-point, the undistorted cell's highest filled orbital is 69% on Cu and 24% on S, counting only what lies within spheres about the atoms.", "No self-trapped hole was found. From the likeliest starting structure it spread too far to count as localised in both functionals, even when the forces that it exerts on the atoms were artificially increased. So the trapping energy is given as 0. A large polaron, wider than the cell, isn't ruled out."]}, "run_times": {"this_property": ["Our DFT code, r²SCAN single point (6 atoms, 64 k-points): 7 s on 4 vCPUs (AMD EPYC).", "Our DFT code, r²SCAN DFPT permittivity and Born charges with their ground state (6 atoms, 64 k-points): 2.6 min on 4 vCPUs (AMD EPYC).", "Our DFT code, r²SCAN DFPT Γ-point phonons with their ground state (6 atoms, 64 k-points): 11 min on 4 vCPUs (AMD EPYC).", "pydefect, finite-size charge corrections: 2 s on 4 vCPUs (Intel Xeon)."]}}